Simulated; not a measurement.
{"formula": "LaIr3", "space_group": "R-3m", "property": "relaxed structure and ground state", "method": {"name": "BLYP", "program": "dft", "in_general": "The crystal is relaxed with density functional theory in a plane-wave PAW code, using BLYP, a GGA functional, with spin. DFT starts from a learned potential's guess (PET-MAD or PET-OMat) where that lies near the starting structure, and from the starting structure too where the guess goes far. A few collinear magnetic orders are tried wherever a moment survives, and the relaxation keeps the starting symmetry unless such an order lowers it. All this is at 0 K, for perfectly ordered crystals, without zero-point energy, spin–orbit coupling, a Hubbard U or long-range dispersion forces."}, "values": {"volume_Å3_per_atom": 19.86, "density_g_per_cm3": 14.96, "formation_energy_eV_per_atom": -0.65, "band_gap_eV": 0.0, "magnetic_order": "none"}, "structure": {"cell": {"a": 5.51, "c": 27.192}, "sites": [["La", "3a", 0, 0, 0], ["La", "6c", 0, 0, 0.1387], ["Ir", "3b", 0, 0, 0.5], ["Ir", "6c", 0, 0, 0.3311], ["Ir", "18h", 0.1641, 0.8359, 0.4133]], "relaxed_in": "BLYP", "starting_structure": "a calculated one from the Materials Project", "before_relaxation": {"space_group": "R-3m", "cell": {"a": 5.393, "c": 26.583}, "sites": [["La", "3a", 0, 0, 0], ["La", "6c", 0, 0, 0.1396], ["Ir", "3b", 0, 0, 0.5], ["Ir", "6c", 0, 0, 0.3313], ["Ir", "18h", 0.1641, 0.8359, 0.4134]]}}, "notes_on_the_results": {"notes": ["Relaxed LaIr₃: space group R-3m, 12 atoms in the primitive cell, 19.86 Å³ per atom, 14.96 g/cm³", "Neighbours: La1 has 18 Ir (6 at 3.18 and 12 at 3.51 Å) and 2 La at 3.77 Å. La2 has 12 Ir (6 at 3.18, 3 at 3.27 and 3 at 3.51 Å) and 4 La (3 at 3.53 and 1 at 3.77 Å). Ir1 has 6 Ir at 2.83 Å and 6 La at 3.27 Å [icosahedron]. Ir2 has 9 Ir (3 at 2.66, 3 at 2.73 and 3 at 3.18 Å) and 3 La at 3.18 Å. Ir3 has 7 Ir at 2.66 to 2.83 Å and 5 La (2 at 3.18 and 3 at 3.51 Å) [icosahedron].", "Formation energy: −0.650 eV per atom, from double hcp La (space group P6_3/mmc) and fcc Ir (space group Fm-3m).", "Magnetism: no moments. No lower state came from starting with parallel or opposed spins.", "Band gap (BLYP): none, so it is a metal. The density of states at the Fermi level, averaged over about 0.1 eV, is 0.96 per eV per atom."]}, "run_times": {"this_calculation": ["BLYP single point, 18 runs (12 atoms): from 7 s (49 k-points, spin-polarised) to 28 s (196 k-points, spin-polarised, light settings) on 4 vCPUs (AMD EPYC), summing to 4.9 min.", "BLYP single point, 3 runs (12 atoms, 196 k-points, spin-polarised, light settings): 19 to 37 s each on 16 vCPUs, summing to 78 s.", "BLYP relaxation (12 atoms, 196 k-points, 6 steps): 18 s on 4 vCPUs (AMD EPYC).", "BLYP single point with band energies (12 atoms, 196 k-points, bands at 98 k-points): 18 s on 4 vCPUs (AMD EPYC).", "Together these used 43 vCPU-minutes."]}}